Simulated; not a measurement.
{"formula": "Mg3Cd", "space_group": "P6_3/mmc", "property": "relaxed structure and ground state", "method": {"name": "HSEsol", "program": "dft", "in_general": "The crystal is relaxed with density functional theory in a plane-wave PAW code, using HSEsol, a hybrid of PBEsol with a quarter of exact exchange at short range, with spin. DFT starts from a learned potential's guess (PET-MAD or PET-OMat) where that lies near the starting structure, and from the starting structure too where the guess goes far. A few collinear magnetic orders are tried wherever a moment survives, and the relaxation keeps the starting symmetry unless such an order lowers it. All this is at 0 K, for perfectly ordered crystals, without zero-point energy, spin–orbit coupling, a Hubbard U or long-range dispersion forces. Here r²SCAN relaxes each crystal first and searches its magnetic orders. HSEsol then relaxes it again on a coarser k-mesh, and its energy is corrected to the usual mesh by the change that r²SCAN shows between the two. In HSE06, where we tested it, that leaves an error of about 2 meV per atom in an insulator, and up to 20 in a metal. Where both functionals give a crystal no moments and a gap of over 0.15 eV, and r²SCAN shows that the coarser mesh displaces its structure, that is corrected in the same way.", "caveats": ["HSEsol keeps HSE06's screening length, which HSE06's authors chose partly by its agreement with 13 solids' measured band gaps."]}, "notes": ["HSEsol began from r²SCAN's result, and ran on a coarser k-mesh. Its energy is corrected to the usual mesh by the change that r²SCAN shows between the two, which in a metal leaves it uncertain by 5 to 20 meV per atom."], "structure": {"cell": {"a": 6.231, "c": 5.072}, "sites": [["Mg", "6h", 0.8316, 0.6632, 0.25], ["Cd", "2c", "1/3", "2/3", 0.25]], "relaxed_in": "HSEsol", "starting_structure": "a calculated one from the Materials Project", "before_relaxation": {"space_group": "P6_3/mmc", "cell": {"a": 6.3, "c": 4.947}, "sites": [["Mg", "6h", 0.8325, 0.665, 0.25], ["Cd", "2c", "1/3", "2/3", 0.25]]}}, "values": {"volume_Å3_per_atom": 21.32, "density_g_per_cm3": 3.61, "formation_energy_eV_per_atom": -0.077, "band_gap_eV": 0.0, "magnetic_order": "none"}, "notes_on_the_results": {"notes": ["Relaxed Mg₃Cd: space group P6_3/mmc, 8 atoms in the primitive cell, 21.32 Å³ per atom, 3.61 g/cm³", "Neighbours: Mg has 8 Mg (2 at 3.08, 4 at 3.12 and 2 at 3.15 Å) and 4 Cd (2 at 3.10 and 2 at 3.12 Å) [anticuboctahedron]. Cd has 12 Mg (6 at 3.10 and 6 at 3.12 Å) [anticuboctahedron].", "Formation energy: −0.077 eV per atom, from hcp Mg (space group P6_3/mmc) and hcp Cd (space group P6_3/mmc).", "Magnetism: no moments.", "r²SCAN had relaxed the crystal to 21.35 Å³ per atom.", "Band gap (HSEsol): none, so it is a metal."]}, "run_times": {"this_calculation": ["r²SCAN single point, 6 runs (8 atoms): from 4 s (80 k-points) to 8 s (640 k-points) on 4 vCPUs (AMD EPYC), summing to 42 s.", "r²SCAN relaxation (8 atoms, 288 k-points, 5 steps): 12 s on 4 vCPUs (AMD EPYC).", "HSEsol relaxation (8 atoms, 80 k-points, 6 steps): 2.9 min on 16 vCPUs (Intel Xeon).", "Together these used 50 vCPU-minutes."]}}